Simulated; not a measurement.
{"formula": "V4InGaC2", "space_group": "P-6m2", "property": "electric field gradients and quadrupole couplings", "method": {"name": "r²SCAN", "program": "dft", "known_error": "In our tests on 74 crystals, 83 quadrupole couplings of various elements lay typically 10% from the measured ones, and within 25% four times in five, though small ones can be far off."}, "notes": ["The gradients are for atoms at rest. Vzz is the tensor's principal value of largest size. A coupling is the size of eQVzz/h, for the isotope's tabulated quadrupole moment Q (Stone, IAEA, INDC(NDS)-0833, 2021). A site's number counts its element's sites in the structure's order.", "Spin–orbit coupling is left out, which can move the gradients at and beside In. In our tests it moved some heavy elements' by next to nothing, and Bi's in Bi₂Se₃ by over half."], "caution": "Some of these results are doubtful; see the notes after them.", "structure": {"cell": {"a": 2.966, "c": 13.139}, "sites": [["V", "2g", 0, 0, 0.3418], ["V", "2h", "1/3", "2/3", 0.1788], ["In", "1a", 0, 0, 0], ["Ga", "1d", "1/3", "2/3", 0.5], ["C", "2i", "2/3", "1/3", 0.2594]], "relaxed_in": "r²SCAN", "starting_structure": "a calculated one, made by putting other elements into a structure from the Materials Project or the Crystallography Open Database and relaxing it with the learned potential PET-OMat"}, "values": {"sites": {"V1": {"Vzz_1e21_V_per_m2": 0.62, "asymmetry": 0.0, "isotope": "51V", "quadrupole_coupling_size_MHz": 0.785, "highest_NQR_line_MHz": 0.168}, "V2": {"Vzz_1e21_V_per_m2": 1.83, "asymmetry": 0.0, "isotope": "51V", "quadrupole_coupling_size_MHz": 2.3, "highest_NQR_line_MHz": 0.493}, "In": {"Vzz_1e21_V_per_m2": -19.0, "asymmetry": 0.0, "isotope": "115In", "quadrupole_coupling_size_MHz": 355, "highest_NQR_line_MHz": 59.1}, "Ga": {"Vzz_1e21_V_per_m2": -13.2, "asymmetry": 0.0, "Vzz_axis": "along c", "isotope": "69Ga", "quadrupole_coupling_size_MHz": 54.5, "highest_NQR_line_MHz": 27.3}, "C": {"Vzz_1e21_V_per_m2": 0.11, "asymmetry": 0.0}}}, "ground_state": {"method": "r²SCAN", "program": "dft", "energy_above_hull_meV_per_atom": 6, "magnetic_order": "none"}, "notes_on_the_results": {"notes": ["By Löwdin's projections, Ga's p orbital along the axis of Vzz holds 1.02 electrons, and the two across it 0.68 each on average. These counts move charge from anions to cations, so they compare only between sites with like neighbours, and to about 0.03 electron. In our tests such counts followed large changes of a gradient, but not always those of about 10%.", "At V1, V2, In and C, a coarser mesh of k-points may change the gradient by up to a quarter, or by 0.04 × 10²¹ V/m² where it is small."]}, "run_times": {"this_property": ["r²SCAN single point with electric field gradients (8 atoms, 5,103 k-points): 15 s on 16 vCPUs (AMD EPYC).", "r²SCAN single point with electric field gradients (8 atoms, 2,205 k-points): 30 s on 4 vCPUs (AMD EPYC).", "r²SCAN single point (8 atoms, 1,156 k-points): 28 s on 4 vCPUs (AMD EPYC).", "Together these used 7.9 vCPU-minutes."]}}